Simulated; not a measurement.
{"formula": "Cd0.375Zn0.625GeP2", "space_group": "I-42d", "property": "random alloy", "of": {"alloy": "Cd1-xZnxGeP2", "x": 0.625}, "method": {"name": "r²SCAN on a special quasirandom cell of 128 atoms, at 0 K and without the entropy of mixing; the gap is HSE06's without spin–orbit coupling, self-consistent on one k-point, plus what a dense mesh adds in the end members, and with degenerate band edges averaged", "program": "The DFT code, and icet 4.0 for the arrangement", "known_error": "In our tests on 14 alloys of tetrahedral semiconductors, the gap (with spin–orbit coupling, where that was calculated) was on average 0.2 eV narrower than the measured one (mostly at low temperature); outside the nitrides the bowing was on average 0.1 eV off, and usually too small; and six alloys' interaction parameters lay on average 0.03 eV from those fitted to phase diagrams, usually above."}, "notes": ["The distances are means over each shared site's 4 nearest atoms.", "Our list of phases has no other structure of this formula, so none was compared.", "Coordinates of k are in the reciprocal axes of the conventional cell."], "values": {"band_gap_eV": 1.93, "band_gap_with_spin_orbit_eV": 1.92, "gap_type": "indirect", "valence_top_at": "Γ", "conduction_bottom_at": "near k = (0.14, 0, 1)", "least_direct_gap_eV": 2.01, "gaps_to_the_conduction_edge_at_other_points_eV": {"zone-boundary point k = (0.5, 0.5, 0)": 1.94}, "bowing_at_this_x_eV": 0.14, "end_members_gaps_in_this_structure_eV": {"CdGeP2": 1.67, "ZnGeP2": 1.89}, "mixing_energy_meV_per_atom": 11.1, "interaction_parameter_eV_per_shared_site": 0.189, "formation_energy_eV_per_atom": -0.234, "density_g_per_cm3": 4.33, "volume_Å3_per_atom": 20.85, "volume_above_vegards_law_percent": 0.1, "mean_nearest_neighbour_distances_Å": {"Cd–P": 2.52, "Zn–P": 2.38}}, "structure": {"cell": {"a": 5.557, "c": 10.801}, "sites": [[{"Cd": 0.375, "Zn": 0.625}, "4a", 0, 0, 0], ["Ge", "4b", 0, 0, 0.5], ["P", "8d", 0.2654, 0.25, 0.125]], "relaxed_in": "r²SCAN", "starting_structure": "one between the relaxed CdGeP2 and ZnGeP2, both begun in the structure of CdGeP2, which is a measured one from the Crystallography Open Database"}, "ground_state": {"method": "r²SCAN", "program": "dft", "energy_above_hull_meV_per_atom": 11}, "notes_on_the_results": {"notes": ["The bowing is of the gap from Γ to near k = (0.14, 0, 1), which is 2.10 eV in CdGeP2 and 1.89 in ZnGeP2.", "The structure is the supercell's average, in CdGeP2's symmetry, and the atoms lie up to 0.16 Å from its sites. A learned potential took the relaxation's first steps, and DFT finished it.", "The formation energy is relative to hcp Zn, hcp Cd, diamond Ge and black P (measured enthalpies start from red P or else from white P, which lies higher)."]}, "run_times": {"this_property": ["r²SCAN single point, 7 runs (8 atoms): from 6 s (75 k-points, spin-polarised) to 13 s (128 k-points) on 4 vCPUs (AMD EPYC), summing to 62 s.", "r²SCAN relaxation, 3 runs (8 atoms): from 6 s (75 k-points, 4 steps) to 7 s (36 k-points, 5 steps) on 4 vCPUs (AMD EPYC), summing to 20 s.", "r²SCAN relaxation (128 atoms, 2×2×2 k-mesh, 4 steps): 2.5 min on 16 vCPUs (AMD EPYC).", "r²SCAN single point with band energies, 6 runs (8 atoms): from 4 s (75 k-points, bands at 3 k-points) to 12 s (75 k-points, bands at 62 k-points) on 4 vCPUs (AMD EPYC), summing to 45 s.", "r²SCAN single point with band energies (128 atoms, 1 k-point, bands at 6 k-points): 67 s on 16 vCPUs (AMD EPYC).", "The learned potential PET-MAD, first guess at the structure, which DFT may not use (8 atoms): 14 s on 4 vCPUs (AMD EPYC).", "The learned potential PET-MAD, relaxations of the shaken end members, with the choice of their supercell (128 atoms): 78 s on 4 vCPUs (AMD EPYC).", "HSE06 single point with band energies, 4 runs (8 atoms, bands at 4 k-points): from 18 s (16 k-points) to 31 s (5×5×5 k-mesh) on 16 vCPUs (AMD EPYC), summing to 95 s.", "icet and the learned potential PET-MAD, search for a special quasirandom structure, and its relaxation to start DFT from (128 atoms): 83 s on 4 vCPUs (AMD EPYC).", "r²SCAN+SOC single point with band energies, 2 runs (8 atoms, 16 k-points, bands at 4 k-points): 14 to 18 s each on 4 vCPUs (AMD EPYC).", "HSE06 single point with unfolded bands (128 atoms, 1 k-point, bands at 3 k-points): 34 min on 32 vCPUs (AMD EPYC).", "Together these used 20 vCPU-hours.", "Its runs, timed or not, include those on its pure end members."]}}